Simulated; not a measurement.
{"series": "AlH(Cp)* → AlH* + (Cp)* (Cp is cyclopentadienyl, C5H5), on the clean faces of conductors", "what_changes": "the face", "about": "These values are gathered from the members' own records, and the series may have further members that aren't given here. A pair of members is compared in the methods that have both. The methods disagree on it if two put it in opposite orders, each by more than any stated margin, and it's otherwise too close to tell if one is within that margin. Signs are counted likewise. A percentage is null where the mean size is within the margin. Agreement between methods doesn't show that they're right.", "quantities": [{"quantity": "the reaction's energy, in eV", "methods_and_checks": ["Plane-wave PAW DFT. rev-vdW-DF2 made the structures and vibrations, from starts that learned potentials proposed, and r²SCAN+rVV10, optB88-vdW and RPBE are single points on those structures. optB88-vdW is close kin to rev-vdW-DF2, so their agreement shows little, and RPBE has no dispersion, so it binds large fragments too weakly. A star marks what is adsorbed. Each fragment is alone in its cell on a clean face, where a film that grows is crowded and rough. Energies are electronic, with no zero-point energy unless they say so. Against 9 binding energies of H, O and small molecules on Ru, Rh and Ir, derived from measurements, the mean absolute error was 0.33 eV (29% of the mean size) in rev-vdW-DF2, 0.49 (43%) in r²SCAN+rVV10, 0.33 (29%) in optB88-vdW and 0.29 (25%) in RPBE. In rev-vdW-DF2, all of them were too strong. RPBE's error is mostly that of NH₃ and two alkanes, which it binds too weakly or not at all. In rev-vdW-DF2, 7 differences between them of over 0.2 eV (0.61 on average) were 25% off, and 100% had the right sign. So rev-vdW-DF2 missed our pass mark (0.2 eV and 25%, with differences under 50% off and 85% right in sign). Trends between faces are barely tested. No measured case had a halogen, a precursor or a large ligand, or was on Mo or a compound. In all 26 whole reactions that were checked against tabulated enthalpies (of metal halides, carbonyls and RuO₄), all four methods put the way from the gaseous precursor to the film too far uphill, by a mean 1.6 to 1.9 eV a molecule (47% to 57% of the mean size). Their spread doesn't show this error, and how it's shared among the steps is unknown."], "members": [{"member": "Al₃Sc(111)", "rev-vdW-DF2": -0.47, "r²SCAN+rVV10": -0.44, "optB88-vdW": -0.47, "RPBE": -0.09}, {"member": "Al₃Ta(110)", "rev-vdW-DF2": 0.56, "r²SCAN+rVV10": 0.77, "optB88-vdW": 0.52, "RPBE": 0.52}, {"member": "Al₃Ti(110)", "rev-vdW-DF2": 0.4, "r²SCAN+rVV10": 0.48, "optB88-vdW": 0.38, "RPBE": 0.4}, {"member": "CoAl(110)", "note": "AlH(Cp)* has a ring that lies on the slab, and holds its Al by only one carbon, so it's well on the way to splitting.", "rev-vdW-DF2": 0.23, "r²SCAN+rVV10": 0.37, "optB88-vdW": 0.14, "RPBE": 0.07}, {"member": "D0₂₃-ZrAl₃(110)", "rev-vdW-DF2": 0.21, "r²SCAN+rVV10": 0.18, "optB88-vdW": 0.2, "RPBE": 0.18}, {"member": "IrAl(110)", "note": "AlH(Cp)* has a ring that lies on the slab, and holds its Al by only one carbon, so it's well on the way to splitting.", "rev-vdW-DF2": 0.19, "r²SCAN+rVV10": 0.32, "optB88-vdW": 0.1, "RPBE": 0.05}, {"member": "NiAl(100)", "note": "AlH(Cp)* has a ring that lies on the slab, and holds its Al by only one carbon, so it's well on the way to splitting.", "rev-vdW-DF2": -0.63, "r²SCAN+rVV10": -0.66, "optB88-vdW": -0.65, "RPBE": -0.92}, {"member": "NiAl(110)", "rev-vdW-DF2": 0.26, "r²SCAN+rVV10": 0.18, "optB88-vdW": 0.41, "RPBE": 0.82}, {"member": "Ni₂Al₃(10-11)", "rev-vdW-DF2": -0.61, "r²SCAN+rVV10": -0.59, "optB88-vdW": -0.63, "RPBE": -0.62}, {"member": "RhAl(110)", "note": "AlH(Cp)* has a ring that lies on the slab, and holds its Al by only one carbon, so it's well on the way to splitting.", "rev-vdW-DF2": 0.07, "r²SCAN+rVV10": 0.17, "optB88-vdW": 0.0, "RPBE": -0.07}, {"member": "RuAl(100)", "rev-vdW-DF2": -0.11, "r²SCAN+rVV10": 0.25, "optB88-vdW": -0.12, "RPBE": -0.09}, {"member": "RuAl(110)", "note": "AlH(Cp)* has a ring that lies on the slab, and holds its Al by only one carbon, so it's well on the way to splitting.", "rev-vdW-DF2": -0.06, "r²SCAN+rVV10": -0.16, "optB88-vdW": 0.01, "RPBE": -0.04}, {"member": "γ-TiAl(110)", "rev-vdW-DF2": 0.25, "r²SCAN+rVV10": 0.32, "optB88-vdW": 0.23, "RPBE": 0.27}, {"member": "η₂-CuAl(001)", "rev-vdW-DF2": -0.33, "r²SCAN+rVV10": -0.23, "optB88-vdW": -0.34, "RPBE": -0.07}, {"member": "θ-CuAl₂(001)", "rev-vdW-DF2": -0.16, "r²SCAN+rVV10": -0.05, "optB88-vdW": -0.14, "RPBE": 0.15}, {"member": "θ-CuAl₂(101)", "rev-vdW-DF2": 0.23, "r²SCAN+rVV10": 0.13, "optB88-vdW": 0.28, "RPBE": 0.5}]}, {"quantity": "the barrier, as the rise from the reactants to the highest of them, the top and the products, in eV"}]}